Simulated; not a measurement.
{"formula": "Sb4O5Cl2", "space_group": "P2_1/c", "property": "infrared spectrum", "method": {"name": "r²SCAN+rVV10, from the harmonic vibrations at Γ and the Born charges, with the response to a field in r²SCAN", "program": "dft", "known_error": "In our tests of r²SCAN on 200 measured infrared and Raman lines of 41 crystals, half of the frequencies were within 1.6% and nine in ten within 7%, soft ones worst, but no intensity was compared with a measurement."}, "notes": ["By symmetry, the optical modes are 15Ag + 15Bg, seen in Raman spectra alone; and 17Au + 16Bu, seen in infrared spectra alone.", "Only a few kinds of bond are examined in naming a mode's motion, so it may also stretch others.", "The lines are at their harmonic, transverse frequencies. Stability away from Γ wasn't calculated. Intensities are areas, averaged over directions and for a mole of the formula as it's written. A relative one has the largest as 100, and is null where symmetry forbids the line. Brackets give the direction of the field that is absorbed. Only the main shares of the kinetic energy are given.", "The values leave out spin–orbit coupling.", "The remaining notes are on the crystal's structure and ground state.", "The gap in r²SCAN+rVV10 is typically 20 to 30% too narrow, by our tests.", "With spin–orbit coupling a gap in r²SCAN+rVV10 is usually too narrow, so it needn't be nearer the real one than the gap without."], "caution": "Some of these results are doubtful; see the notes after them.", "structure": {"cell": {"a": 6.246, "b": 5.135, "c": 13.42, "beta": 98.51}, "sites": [["Sb", "4e", 0.1874, 0.223, 0.5536], ["Sb", "4e", 0.2074, 0.6143, 0.8001], ["O", "2a", 0, 0, 0], ["O", "4e", 0.0708, 0.0072, 0.4186], ["O", "4e", 0.0728, 0.1632, 0.2098], ["Cl", "4e", 0.4879, 0.2073, 0.885]], "relaxed_in": "r²SCAN+rVV10", "starting_structure": "a measured one from the Crystallography Open Database"}, "values": {"infrared_active_lines": 33, "strongest_line_cm-1": 471, "its_intensity_km_per_mol": 1956, "total_intensity_km_per_mol": 10095, "highest_polar_longitudinal_frequency_cm-1": 880, "lines": [{"frequency_cm-1": 11, "symmetry": "Au (∥ b)", "relative_intensity": 0, "raman_active": false, "kinetic_energy": "O 57%, Cl 24%, Sb 19%"}, {"frequency_cm-1": 25, "symmetry": "Bu (⊥ b)", "relative_intensity": 3, "raman_active": false, "kinetic_energy": "O 64%, Sb 28%"}, {"frequency_cm-1": 31, "symmetry": "Bg", "relative_intensity": null, "raman_active": true, "kinetic_energy": "Sb 87%"}, {"frequency_cm-1": 43, "symmetry": "Bu (⊥ b)", "relative_intensity": 2, "raman_active": false, "kinetic_energy": "Sb 49%, Cl 34%, O 17%"}, {"frequency_cm-1": 45, "symmetry": "Au (∥ b)", "relative_intensity": 0, "raman_active": false, "kinetic_energy": "Sb 55%, Cl 23%, O 22%"}, {"frequency_cm-1": 53, "symmetry": "Ag", "relative_intensity": null, "raman_active": true, "kinetic_energy": "Sb 91%"}, {"frequency_cm-1": 73, "symmetry": "Au (∥ b)", "relative_intensity": 0, "raman_active": false, "kinetic_energy": "Sb 50%, Cl 31%, O 19%"}, {"frequency_cm-1": 74, "symmetry": "Bg", "relative_intensity": null, "raman_active": true, "kinetic_energy": "Sb 58%, Cl 38%"}, {"frequency_cm-1": 79, "symmetry": "Ag", "relative_intensity": null, "raman_active": true, "kinetic_energy": "Sb 63%, Cl 33%"}, {"frequency_cm-1": 87, "symmetry": "Bu (⊥ b)", "relative_intensity": 14, "raman_active": false, "kinetic_energy": "Sb 58%, Cl 37%"}, {"frequency_cm-1": 92, "symmetry": "Au (∥ b)", "relative_intensity": 0, "raman_active": false, "kinetic_energy": "Sb 49%, O 35%, Cl 15%"}, {"frequency_cm-1": 93, "symmetry": "Ag", "relative_intensity": null, "raman_active": true, "kinetic_energy": "Cl 79%"}, {"frequency_cm-1": 95, "symmetry": "Bg", "relative_intensity": null, "raman_active": true, "kinetic_energy": "Cl 94%"}, {"frequency_cm-1": 99, "symmetry": "Au (∥ b)", "relative_intensity": 0, "raman_active": false, "kinetic_energy": "Sb 74%, O 18%"}, {"frequency_cm-1": 109, "symmetry": "Bu (⊥ b)", "relative_intensity": 6, "raman_active": false, "kinetic_energy": "Sb 49%, Cl 47%"}, {"frequency_cm-1": 111, "symmetry": "Ag", "relative_intensity": null, "raman_active": true, "kinetic_energy": "Cl 75%, Sb 20%"}, {"frequency_cm-1": 114, "symmetry": "Bg", "relative_intensity": null, "raman_active": true, "kinetic_energy": "Sb 80%"}, {"frequency_cm-1": 114, "symmetry": "Au (∥ b)", "relative_intensity": 2, "raman_active": false, "kinetic_energy": "Cl 65%, Sb 19%, O 16%"}, {"frequency_cm-1": 115, "symmetry": "Bu (⊥ b)", "relative_intensity": 5, "raman_active": false, "kinetic_energy": "Cl 55%, Sb 26%, O 19%"}, {"frequency_cm-1": 127, "symmetry": "Ag", "relative_intensity": null, "raman_active": true, "kinetic_energy": "Sb 88%"}, {"frequency_cm-1": 128, "symmetry": "Bu (⊥ b)", "relative_intensity": 19, "raman_active": false, "kinetic_energy": "Cl 83%"}, {"frequency_cm-1": 132, "symmetry": "Au (∥ b)", "relative_intensity": 26, "raman_active": false, "kinetic_energy": "Cl 66%, Sb 17%, O 17%"}, {"frequency_cm-1": 137, "symmetry": "Bg", "relative_intensity": null, "raman_active": true, "kinetic_energy": "Cl 83%, Sb 15%"}, {"frequency_cm-1": 144, "symmetry": "Ag", "relative_intensity": null, "raman_active": true, "kinetic_energy": "Cl 89%"}, {"frequency_cm-1": 146, "symmetry": "Bg", "relative_intensity": null, "raman_active": true, "kinetic_energy": "Cl 53%, Sb 39%"}, {"frequency_cm-1": 147, "symmetry": "Au (∥ b)", "relative_intensity": 0, "raman_active": false, "kinetic_energy": "Cl 47%, O 26%, Sb 26%"}, {"frequency_cm-1": 167, "symmetry": "Bu (⊥ b)", "relative_intensity": 2, "raman_active": false, "kinetic_energy": "Sb 54%, O 44%"}, {"frequency_cm-1": 172, "symmetry": "Au (∥ b)", "relative_intensity": 2, "raman_active": false, "kinetic_energy": "Sb 91%"}, {"frequency_cm-1": 172, "symmetry": "Ag", "relative_intensity": null, "raman_active": true, "kinetic_energy": "O 55%, Sb 39%"}, {"frequency_cm-1": 174, "symmetry": "Bu (⊥ b)", "relative_intensity": 33, "raman_active": false, "kinetic_energy": "O 56%, Sb 42%"}, {"frequency_cm-1": 176, "symmetry": "Bg", "relative_intensity": null, "raman_active": true, "kinetic_energy": "Sb 70%, O 20%"}, {"frequency_cm-1": 196, "symmetry": "Ag", "relative_intensity": null, "raman_active": true, "kinetic_energy": "O 49%, Sb 45%"}, {"frequency_cm-1": 196, "symmetry": "Bu (⊥ b)", "relative_intensity": 2, "raman_active": false, "kinetic_energy": "Sb 65%, O 32%"}, {"frequency_cm-1": 205, "symmetry": "Bg", "relative_intensity": null, "raman_active": true, "kinetic_energy": "Sb 83%, O 16%"}, {"frequency_cm-1": 210, "symmetry": "Ag", "relative_intensity": null, "raman_active": true, "kinetic_energy": "Sb 88%"}, {"frequency_cm-1": 235, "symmetry": "Au (∥ b)", "relative_intensity": 0, "raman_active": false, "kinetic_energy": "Sb 75%, O 23%"}, {"frequency_cm-1": 252, "symmetry": "Au (∥ b)", "relative_intensity": 6, "raman_active": false, "kinetic_energy": "O 88%"}, {"frequency_cm-1": 254, "symmetry": "Bg", "relative_intensity": null, "raman_active": true, "kinetic_energy": "Sb 77%, O 23%"}, {"frequency_cm-1": 263, "symmetry": "Ag", "relative_intensity": null, "raman_active": true, "kinetic_energy": "Sb 54%, O 44%"}, {"frequency_cm-1": 264, "symmetry": "Bg", "relative_intensity": null, "raman_active": true, "kinetic_energy": "O 59%, Sb 41%"}, {"frequency_cm-1": 270, "symmetry": "Ag", "relative_intensity": null, "raman_active": true, "kinetic_energy": "Sb 82%, O 17%"}, {"frequency_cm-1": 279, "symmetry": "Bu (⊥ b)", "relative_intensity": 11, "raman_active": false, "kinetic_energy": "O 74%, Sb 25%"}, {"frequency_cm-1": 296, "symmetry": "Bg", "relative_intensity": null, "raman_active": true, "kinetic_energy": "O 80%, Sb 19%"}, {"frequency_cm-1": 300, "symmetry": "Bu (⊥ b)", "relative_intensity": 6, "raman_active": false, "kinetic_energy": "O 95%"}, {"frequency_cm-1": 323, "symmetry": "Au (∥ b)", "relative_intensity": 0, "raman_active": false, "kinetic_energy": "O 86%"}, {"frequency_cm-1": 349, "symmetry": "Au (∥ b)", "relative_intensity": 0, "raman_active": false, "kinetic_energy": "O 97%"}, {"frequency_cm-1": 362, "symmetry": "Ag", "relative_intensity": null, "raman_active": true, "kinetic_energy": "O 96%"}, {"frequency_cm-1": 374, "symmetry": "Bu (⊥ b)", "relative_intensity": 15, "raman_active": false, "kinetic_energy": "O 85%"}, {"frequency_cm-1": 381, "symmetry": "Bg", "relative_intensity": null, "raman_active": true, "kinetic_energy": "O 84%"}, {"frequency_cm-1": 470, "symmetry": "Ag", "relative_intensity": null, "raman_active": true, "kinetic_energy": "O 96%", "motion": "stretches Sb–O"}, {"frequency_cm-1": 471, "symmetry": "Au (∥ b)", "relative_intensity": 100, "raman_active": false, "kinetic_energy": "O 92%", "motion": "stretches Sb–O"}, {"frequency_cm-1": 487, "symmetry": "Bg", "relative_intensity": null, "raman_active": true, "kinetic_energy": "O 97%", "motion": "stretches Sb–O"}, {"frequency_cm-1": 494, "symmetry": "Bu (⊥ b)", "relative_intensity": 40, "raman_active": false, "kinetic_energy": "O 93%", "motion": "stretches Sb–O"}, {"frequency_cm-1": 513, "symmetry": "Bu (⊥ b)", "relative_intensity": 92, "raman_active": false, "kinetic_energy": "O 94%", "motion": "stretches Sb–O"}, {"frequency_cm-1": 591, "symmetry": "Au (∥ b)", "relative_intensity": 22, "raman_active": false, "kinetic_energy": "O 94%", "motion": "stretches Sb–O"}, {"frequency_cm-1": 599, "symmetry": "Ag", "relative_intensity": null, "raman_active": true, "kinetic_energy": "O 96%", "motion": "stretches Sb–O"}, {"frequency_cm-1": 610, "symmetry": "Au (∥ b)", "relative_intensity": 0, "raman_active": false, "kinetic_energy": "O 95%", "motion": "stretches Sb–O"}, {"frequency_cm-1": 674, "symmetry": "Bg", "relative_intensity": null, "raman_active": true, "kinetic_energy": "O 95%", "motion": "stretches Sb–O"}, {"frequency_cm-1": 681, "symmetry": "Ag", "relative_intensity": null, "raman_active": true, "kinetic_energy": "O 97%", "motion": "stretches Sb–O"}, {"frequency_cm-1": 698, "symmetry": "Bu (⊥ b)", "relative_intensity": 38, "raman_active": false, "kinetic_energy": "O 95%", "motion": "stretches Sb–O"}, {"frequency_cm-1": 716, "symmetry": "Bg", "relative_intensity": null, "raman_active": true, "kinetic_energy": "O 96%", "motion": "stretches Sb–O"}, {"frequency_cm-1": 843, "symmetry": "Bu (⊥ b)", "relative_intensity": 27, "raman_active": false, "kinetic_energy": "O 95%", "motion": "stretches Sb–O"}, {"frequency_cm-1": 850, "symmetry": "Au (∥ b)", "relative_intensity": 40, "raman_active": false, "kinetic_energy": "O 95%", "motion": "stretches Sb–O"}]}, "ground_state": {"method": "r²SCAN+rVV10", "program": "dft", "energy_above_hull_meV_per_atom": 0, "magnetic_order": "none"}, "notes_on_the_results": {"notes": ["The second strongest line, at 513 cm⁻¹, is 92% as strong as the strongest, so a small error could make them change places.", "The Born charges, as means over directions and each element's atoms, are 4.06 for Sb, −2.50 for O and −1.88 for Cl. A line's dipole needn't follow from the mean Born charges, since their principal values run from 3.24 to 4.76 for Sb, from −4.96 to −0.75 for O and from −2.66 to −1.30 for Cl.", "The polar mode at 25 cm⁻¹ is so soft that a small error in the forces would move it far.", "The lowest vibration at Γ, at 11 cm⁻¹, is too near zero to tell whether the crystal would distort."]}, "run_times": {"this_property": ["r²SCAN+rVV10 finite-difference Γ-point phonons with their ground state (22 atoms, 24 k-points): 4.3 min on 16 vCPUs (Intel Xeon).", "r²SCAN DFPT permittivity and Born charges with their ground state (22 atoms, 24 k-points, further k-points of its own for the field's response): 33 s on 16 vCPUs (AMD EPYC).", "Together these used 78 vCPU-minutes."]}}